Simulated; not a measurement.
{"formula": "Ba3Cr2MoO9", "space_group": "P6_3/mmc", "property": "Raman spectrum", "method": {"name": "harmonic modes at Γ, from force constants by displacements in r²SCAN+U", "program": "The DFT code, with our own scripts for the modes and their symmetries", "known_error": "In our tests on 11 magnets with a gap, ten of them with a U, half of 62 measured Raman lines were met within 1.2%, and nine in ten within 3.8%."}, "notes": ["Only a few kinds of bond are examined in naming a mode's motion, so it may also stretch others.", "At third order the DFT code takes a magnet only in a GGA without a U, whose gap is usually far too narrow, and the response may then be several times too large.", "The magnetic order has less symmetry than the atoms, and the modes are averaged over its domains, so any splitting that it causes is left out.", "Scattering by magnons is left out.", "The remaining notes are on the crystal's structure and ground state.", "In our tests on oxides, the gap in r²SCAN with a U missed measured ones by 0.5 eV on average, and was about as often too wide as too narrow.", "r²SCAN+U can choose the wrong magnetic order, or give one to a crystal that really has none."], "values": {"lines_allowed_by_symmetry": 19, "strongest_line_cm-1": null, "strongest_line_percent_of_area": null, "strongest_line_efficiency_1e-9_per_cm_per_sr": null, "total_efficiency_1e-9_per_cm_per_sr": null, "lines": [{"frequency_cm-1": 73, "symmetry": "E2g", "kinetic_energy_and_motion": "Ba 83%"}, {"frequency_cm-1": 104, "symmetry": "E1g", "kinetic_energy_and_motion": "Ba 81%"}, {"frequency_cm-1": 110, "symmetry": "A1g", "kinetic_energy_and_motion": "Ba 99%"}, {"frequency_cm-1": 124, "symmetry": "E2g", "kinetic_energy_and_motion": "Ba 99%"}, {"frequency_cm-1": 156, "symmetry": "E1g", "kinetic_energy_and_motion": "O 71%, Ba 18%"}, {"frequency_cm-1": 175, "symmetry": "E2g", "kinetic_energy_and_motion": "O 80%"}, {"frequency_cm-1": 207, "symmetry": "E2g", "kinetic_energy_and_motion": "O 56%, Cr 37%"}, {"frequency_cm-1": 298, "symmetry": "E1g", "kinetic_energy_and_motion": "Cr 76%, O 24%"}, {"frequency_cm-1": 365, "symmetry": "A1g", "kinetic_energy_and_motion": "Cr 76%, O 24%"}, {"frequency_cm-1": 400, "symmetry": "E2g", "kinetic_energy_and_motion": "O 74%, Cr 26%"}, {"frequency_cm-1": 425, "symmetry": "E1g", "kinetic_energy_and_motion": "O 92%; stretches Cr–O"}, {"frequency_cm-1": 431, "symmetry": "E2g", "kinetic_energy_and_motion": "O 100%"}, {"frequency_cm-1": 437, "symmetry": "E1g", "kinetic_energy_and_motion": "O 99%"}, {"frequency_cm-1": 453, "symmetry": "A1g", "kinetic_energy_and_motion": "O 85%"}, {"frequency_cm-1": 527, "symmetry": "E2g", "kinetic_energy_and_motion": "O 83%, Cr 17%; stretches Cr–O"}, {"frequency_cm-1": 568, "symmetry": "E1g", "kinetic_energy_and_motion": "O 100%; stretches Mo–O and Cr–O"}, {"frequency_cm-1": 578, "symmetry": "E2g", "kinetic_energy_and_motion": "O 97%; stretches Mo–O and Cr–O"}, {"frequency_cm-1": 630, "symmetry": "A1g", "kinetic_energy_and_motion": "O 92%; stretches Cr–O"}, {"frequency_cm-1": 756, "symmetry": "A1g", "kinetic_energy_and_motion": "O 99%; stretches Mo–O and Cr–O"}], "optical_modes_by_where_symmetry_allows_them": {"Raman": "5A1g + 6E1g + 8E2g", "infrared": "6A2u + 8E1u", "neither Raman nor infrared": "A1u + 2A2g + 6B1g + 2B1u + B2g + 6B2u + 7E2u"}}, "structure": {"cell": {"a": 5.702, "c": 13.992}, "sites": [["Ba", "2b", 0, 0, 0.25], ["Ba", "4f", "1/3", "2/3", 0.1007], ["Cr", "4f", "1/3", "2/3", 0.6597], ["Mo", "2a", 0, 0, 0], ["O", "6h", 0.5162, 0.0324, 0.25], ["O", "12k", 0.1608, 0.3216, 0.5783]], "relaxed_in": "r²SCAN+U (U = 1 eV on Cr and 2.7 eV on Mo)", "starting_structure": "a calculated one from the Materials Project"}, "ground_state": {"method": "r²SCAN+U", "program": "dft", "energy_above_hull_meV_per_atom": 0, "magnetic_order": "antiferromagnetic"}, "notes_on_the_results": {"notes": ["The run for the Raman lines' strengths gave no result.", "A separate calculation of its harmonic spectrum, by frozen waves, found no imaginary mode at its own wavevectors."]}, "run_times": {"this_property": ["r²SCAN+U finite-difference Γ-point phonons with their ground state (60 atoms, 24 k-points, spin-polarised): 2.3 h on 16 vCPUs (AMD EPYC).", "PBEsol single point (60 atoms, 12 k-points, spin-polarised): 24 s on 4 vCPUs (AMD EPYC).", "PBEsol DFPT Raman tensors and χ⁽²⁾ with their ground state, stopped by an error (60 atoms, 24 k-points, spin-polarised): 59 min on 16 vCPUs (AMD EPYC).", "Together these used 53 vCPU-hours."]}}